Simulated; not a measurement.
{"formula": "CdZn3Te4", "space_group": "P-43m", "property": "Pockels effect", "method": {"name": "r²SCAN perturbation theory for χ⁽²⁾, the Raman tensors and the Born charges, and r²SCAN+rVV10 finite displacements for the vibrations at Γ, in a clamped cell at 0 K and at low optical frequency", "program": "The DFT code, with our own scripts for combining those by Veithen, Gonze and Ghosez's formula", "known_error": "In our tests on ten bulk crystals with gaps over 1.5 eV in r²SCAN, a main entry was typically 16% from the measured one and 0.6 to 1.3 times it, but three or four times off against films of AlN and GaN, and other entries were rougher."}, "notes": ["r is in Voigt's notation, with x, y and z along a, b and c. Symmetry gives the entries that aren't listed, and all change sign in the inverted crystal.", "Each largest value is over all polarisations of the light and directions of the field. The field's sense, which isn't given, is the one that makes r positive, and its parts' signs follow that.", "A field E changes the refractive index n by −n³rE/2.", "A direction in square brackets is a lattice vector's.", "The values leave out spin–orbit coupling.", "The remaining notes are on the crystal's structure and ground state.", "The gap in r²SCAN+rVV10 is typically 20 to 30% too narrow, by our tests.", "With spin–orbit coupling a gap in r²SCAN+rVV10 is usually too narrow, so it needn't be nearer the real one than the gap without."], "values": {"largest_r_pm_per_V": 4.7, "largest_n3r_pm_per_V": 102, "largest_n3r_over_the_permittivity_along_the_field_pm_per_V": 9.73, "of_the_largest_r": {"light_polarised": "along [111]", "field": "along [111]", "electrons_part_pm_per_V": 4.35, "ions_part_pm_per_V": 0.35, "clamped_permittivity_along_the_field": 10.5, "vibrations_that_give_most": [{"frequency_cm-1": 175, "part_pm_per_V": 0.19, "kinetic_energy": "74% on Zn and 25% on Te"}, {"frequency_cm-1": 44, "part_pm_per_V": 0.11, "kinetic_energy": "46% on Te, 34% on Cd and 20% on Zn"}]}, "r_pm_per_V": {"r41": -4.07}, "electrons_parts_pm_per_V": {"r41": -3.77}, "ions_parts_pm_per_V": {"r41": -0.3}, "refractive_index": 2.789}, "structure": {"cell": {"a": 6.192}, "sites": [["Cd", "1a", 0, 0, 0], ["Zn", "3c", 0, 0.5, 0.5], ["Te", "4e", 0.2598, 0.2598, 0.2598]], "relaxed_in": "r²SCAN+rVV10", "starting_structure": "an ordered model of a disordered alloy, made by putting other elements into a structure from the Materials Project or the Crystallography Open Database and relaxing it with the learned potential PET-OMat"}, "ground_state": {"method": "r²SCAN+rVV10", "program": "dft", "energy_above_hull_meV_per_atom": 11, "magnetic_order": "none"}, "notes_on_the_results": {"notes": ["The electrons' response keeps r²SCAN's own gap, which is about 1.6 eV on its k-mesh, though a mesh can miss the band edges. The cell is clamped, as above its acoustic resonances, so the part that a piezoelectric strain adds is left out.", "The product n³r is largest for about the same light and field as r.", "The ratio of n³r to the clamped permittivity along the field is largest for about the same light and field as r."]}, "run_times": {"this_property": ["r²SCAN DFPT Raman tensors and χ⁽²⁾ with their ground state (8 atoms, 4×4×4 k-mesh, 8×8×8 k-mesh for the density and further k-points of its own for the field's response): 5.0 min on 16 vCPUs (AMD EPYC).", "r²SCAN+rVV10 finite-difference Γ-point phonons with their ground state (8 atoms, 54 k-points): 19 s on 16 vCPUs (AMD EPYC).", "r²SCAN DFPT permittivity and Born charges with their ground state (8 atoms, 54 k-points, 6×6×6 k-mesh for the density and further k-points of its own for the field's response): 38 s on 4 vCPUs (AMD EPYC).", "Together these used 87 vCPU-minutes."]}}